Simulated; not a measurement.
{"formula": "Y2Be2FeSi2O10", "space_group": "P2_1/c", "property": "electronic permittivity and Born charges", "method": {"name": "HSE06 perturbation theory, with the ions held, on the structure from r²SCAN+U (U = 2.5 eV on Fe), in its magnetic order", "program": "dft", "known_error": "In our tests of HSE06 on 15 magnetic insulators, beside four in which it gave no value or didn't finish, the electronic permittivity was typically 6% from the measured one, and no crystal's mean error was much over 10%, except in two compounds of Eu, whose values were 20 and 51% too high."}, "notes": ["The indices and the reflectance, at normal incidence, hold well below the gap and above the vibrations, and the polarisability is by Clausius and Mossotti's relation. A single permittivity is a mean over directions, and the single index and the reflectance follow from the mean electronic permittivity. The principal indices are listed lowest first, and the birefringence is their spread.", "Tensors have x along a and y in the plane of a and b, and a Born tensor is that of the atom at its site's listed position, with a row for each direction of the field. An element's sites are numbered in the structure's order.", "The structure's stability wasn't tested in HSE06.", "The remaining notes are on the crystal's structure and ground state.", "In our tests on oxides, the gap in r²SCAN with a U missed measured ones by 0.5 eV on average, and was about as often too wide as too narrow.", "r²SCAN+U can choose the wrong magnetic order, or give one to a crystal that really has none."], "caution": "The crystal's structure or ground state is in some doubt; see the notes after the results.", "structure": {"cell": {"a": 4.747, "b": 7.499, "c": 9.944, "beta": 90.61}, "sites": [["Y", "4e", 0.0011, 0.1071, 0.6714], ["Be", "4e", 0.4648, 0.5867, 0.3346], ["Fe", "2a", 0, 0, 0], ["Si", "4e", 0.4814, 0.2201, 0.4222], ["O", "4e", 0.2013, 0.0874, 0.1674], ["O", "4e", 0.2389, 0.0851, 0.4706], ["O", "4e", 0.3079, 0.6521, 0.1954], ["O", "4e", 0.3143, 0.1073, 0.8579], ["O", "4e", 0.324, 0.7133, 0.4506]], "relaxed_in": "r²SCAN+U (U = 2.5 eV on Fe)", "starting_structure": "a calculated one from the Materials Project"}, "values": {"electronic_permittivity": 3.3, "refractive_index": 1.82, "principal_refractive_indices": [1.796, 1.816, 1.834], "birefringence": 0.038, "reflectance_below_the_gap": 0.084, "electronic_polarisability_Å3_per_formula_unit": 18.3, "electronic_permittivity_tensor": [[3.23, 0, 0.01], [0, 3.3, 0], [0.01, 0, 3.36]], "born_charges_e": [{"site": "Y", "mean": 3.79, "tensor": [[3.49, -0.16, 0.15], [0.07, 3.89, -0.16], [0.06, -0.13, 3.98]]}, {"site": "Be", "mean": 1.8, "tensor": [[1.99, 0.07, -0.05], [0, 1.64, -0.05], [0.04, -0.05, 1.78]]}, {"site": "Fe", "mean": 2.18, "tensor": [[2.3, -0.03, -0.06], [0.06, 1.79, 0.31], [0.06, 0.32, 2.44]]}, {"site": "Si", "mean": 3.39, "tensor": [[3.47, -0.01, 0.11], [-0.01, 3.38, 0], [0, -0.02, 3.32]]}, {"site": "O1", "mean": -2.09, "tensor": [[-2.18, -0.06, -0.05], [-0.08, -1.99, 0.05], [-0.07, 0.06, -2.11]]}, {"site": "O2", "mean": -2.05, "tensor": [[-2.07, -0.46, 0.2], [-0.52, -1.99, -0.08], [0.27, -0.1, -2.11]]}, {"site": "O3", "mean": -1.96, "tensor": [[-1.93, -0.22, 0.24], [-0.2, -1.81, 0.22], [0.19, 0.18, -2.13]]}, {"site": "O4", "mean": -1.99, "tensor": [[-1.91, -0.2, -0.2], [-0.29, -2.16, -0.22], [-0.18, -0.2, -1.89]]}, {"site": "O5", "mean": -1.98, "tensor": [[-2.02, -0.04, -0.36], [-0.04, -1.86, -0.14], [-0.34, -0.16, -2.06]]}]}, "ground_state": {"method": "r²SCAN+U", "program": "dft", "energy_above_hull_meV_per_atom": 0, "magnetic_order": "antiferromagnetic", "kind_of_order_is_decided_in_this_method": false}, "notes_on_the_results": {"notes": ["The remaining notes are on the crystal's structure and ground state.", "The magnetic order is undecided, since the lowest states are too close to rank with confidence.", "The gap depends on the order: in r²SCAN+U and on the same k-points, another state, with a net moment of 4.0 μB per formula unit, has a gap that is 0.09 eV narrower."]}, "run_times": {"this_property": ["HSE06 single point (34 atoms, 12 k-points, spin-polarised): 5.4 min on 16 vCPUs (AMD EPYC).", "HSE06 DFPT permittivity and Born charges with their ground state (34 atoms, 12 k-points, further k-points of its own for the field's response, spin-polarised): 5.8 min on 32 vCPUs (AMD EPYC).", "Together these used 4.5 vCPU-hours."]}}